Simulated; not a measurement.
{"formula": "Cs2ZnFe3F12", "space_group": "C2/m", "property": "magnetic ground state among collinear orders", "method": {"name": "r²SCAN+U (U = 2.5 eV on Fe)", "program": "dft", "known_error": "On oxides and halides with a U in our tests, it told rightly whether a magnet has a net moment or is an antiferromagnet in 158 of 184, missed measured ordered moments by 0.3 μB on average, and gave an order to 10 of 11 that really have none. Its competing phases and elements may have used any of our builds. Put on one zero, their energies agreed within 0.13 meV per atom in nine of ten, but about one magnetic run in fifty ended in another state."}, "notes": ["The moments are spins alone, and a site's is that within a sphere whose radius is about 0.4 of its atom's shortest bond.", "A label such as Fe2 counts that element's sites, in the structure's order.", "In our tests on five chlorides and bromides, the gap in r²SCAN with a U was up to 1.5 eV too narrow. We have tested no fluoride, whose gap may be several eV too narrow.", "With a U, an order of the d orbitals can distort a crystal far more than it really does."], "caution": "Some of these results are doubtful; see the notes after them.", "values": {"magnetic_order": "ferrimagnetic", "kind_of_order_is_decided_in_this_method": false, "net_moment_μB_per_formula_unit": 4.0, "magnetisation_T": 0.16, "site_moments_μB": {"Fe2": [4.06, -4.06], "Fe1": 3.44, "F4": [0.11, -0.07], "F1": 0.04, "F3": [0.09, -0.09]}, "list_of_orders": [{"order": "the ground state's order (spins opposed in half of the Fe1–Fe2 pairs at 3.71 Å, all of the Fe2–Fe2 pairs at 3.74 Å, all at 6.39 Å and all at 6.41 Å)", "energy_meV_per_magnetic_atom": -32}, {"order": "spins opposed in half of the Fe1–Fe2 pairs at 3.71 Å, all of the Fe2–Fe2 pairs at 3.74 Å, all at 6.39 Å and none at 6.41 Å", "energy_meV_per_magnetic_atom": -32}, {"order": "spins opposed in half of the Fe1–Fe2 pairs at 3.71 Å, all of the Fe2–Fe2 pairs at 3.74 Å, none at 6.39 Å and all at 6.41 Å", "energy_meV_per_magnetic_atom": -31}, {"order": "parallel spins", "energy_meV_per_magnetic_atom": 0}]}, "structure": {"cell": {"a": 12.767, "b": 7.476, "c": 7.31, "beta": 124.74}, "sites": [["Cs", "4i", 0.3715, 0, 0.6242], ["Zn", "2a", 0, 0, 0], ["Fe", "2c", 0, 0, 0.5], ["Fe", "4e", 0.25, 0.25, 0], ["F", "4i", 0.0738, 0, 0.3242], ["F", "4i", 0.3069, 0, 0.045], ["F", "8j", 0.126, 0.1976, 0.063], ["F", "8j", 0.1272, 0.2104, 0.6876]], "relaxed_in": "r²SCAN+U (U = 2.5 eV on Fe)", "starting_structure": "a calculated one from the Alexandria database"}, "ground_state": {"method": "r²SCAN+U", "program": "dft", "energy_above_hull_meV_per_atom": 2}, "notes_on_the_results": {"notes": ["By their coarse meshes of k-points, the list's energies can be several meV off.", "The crystal's relaxation began in space group R-3m with 18 atoms in the primitive cell, and didn't keep that symmetry.", "The magnetic order is undecided, since the lowest states are too close to rank with confidence. One of them has opposed spins and no net moment, and the values are for another. Spins are opposed in half of the Fe1–Fe2 pairs at 3.71 Å and in all of the Fe2–Fe2 pairs at 3.74 Å. The pairs that F bridges at over 140° are Fe–F–Fe at 3.74 Å (144°), all opposed.", "This is the lowest state found from 11 collinear starts. The list's distances and energies, per Fe, are from rougher runs with fewer k-points, on the structure relaxed from parallel spins. With the two compared states relaxed and with the full k-points, this state lies 33 meV per Fe below parallel spins. The gap depends on the order: in r²SCAN+U and on the same k-points, another state, with opposed spins and no net moment, has a gap that is 0.05 eV wider. The list leaves out further states, from −31 up.", "The electrons with a U may settle in several states, and this is the lowest that a search found in this cell. The orbitals with a U have less symmetry than the starting structure, and the atoms were free to follow."]}}